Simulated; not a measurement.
{"formula": "C16H20N2OS", "space_group": "P-1", "property": "band gap", "method": {"name": "HSE06, without phonons or spin–orbit coupling, but for the values that name the coupling", "program": "dft", "known_error": "In our tests on crystals of molecules or rare-gas atoms, HSE06's gap was 2 to 4.6 eV narrower than our G₀W₀'s and 3.8 narrower than one measured band gap, though 0.3 above one edge of absorption."}, "notes": ["Coordinates of k are in the reciprocal axes of the conventional cell."], "caution": "The crystal's structure or ground state is in some doubt; see the notes after the results.", "values": {"band_gap_eV": 4.07, "gap_type": "indirect", "valence_top_at": "zone-boundary point k = (0, 0.5, 0)", "conduction_bottom_at": "zone-boundary point k = (0.5, 0, −0.5)", "least_direct_gap_eV": 4.15, "least_direct_gap_at": "zone-boundary point k = (0.5, 0, −0.5)", "band_gap_with_spin_orbit_eV": 4.07}, "structure": {"cell": {"a": 6.808, "b": 8.374, "c": 14.2, "alpha": 92.33, "beta": 90.45, "gamma": 114.7}, "sites": [["C", "2i", -0.0071, 0.1137, 0.3706], ["C", "2i", 0.0317, 0.1568, 0.1062], ["C", "2i", 0.0645, 0.8989, 0.7244], ["C", "2i", 0.0953, 0.1653, 0.2087], ["C", "2i", 0.0873, 0.7312, 0.9121], ["C", "2i", 0.099, 0.7192, 0.4053], ["C", "2i", 0.1117, 0.4728, 0.8773], ["C", "2i", 0.2054, 0.6594, 0.3259], ["C", "2i", 0.2202, 0.7603, 0.2371], ["C", "2i", 0.2092, 0.1889, 0.3997], ["C", "2i", 0.2643, 0.789, 0.9725], ["C", "2i", 0.3115, 0.2385, 0.2388], ["C", "2i", 0.3719, 0.2504, 0.3338], ["C", "2i", 0.3725, 0.6791, 0.9879], ["C", "2i", 0.3945, 0.6735, 0.6352], ["C", "2i", 0.4338, 0.6872, 0.3559], ["H", "2i", 0.0584, 0.2874, 0.617], ["H", "2i", 0.0707, 0.9789, 0.9178], ["H", "2i", 0.1313, 0.9359, 0.5774], ["H", "2i", 0.0759, 0.6388, 0.4664], ["H", "2i", 0.1115, 0.5192, 0.308], ["H", "2i", 0.1763, 0.202, 0.0632], ["H", "2i", 0.2008, 0.8561, 0.4276], ["H", "2i", 0.2336, 0.9585, 0.7471], ["H", "2i", 0.2522, 0.1985, 0.4742], ["H", "2i", 0.3113, 0.727, 0.1829], ["H", "2i", 0.2991, 0.9025, 0.2535], ["H", "2i", 0.3228, 0.9167, 1.0092], ["H", "2i", 0.3613, 0.4339, 0.9438], ["H", "2i", 0.2874, 0.6325, 0.6948], ["H", "2i", 0.3545, 0.5591, 0.5866], ["H", "2i", 0.4367, 0.2881, 0.187], ["H", "2i", 0.3567, 0.7692, 0.5978], ["H", "2i", 0.4288, 0.6118, 0.4175], ["H", "2i", 0.5139, 0.6461, 0.2997], ["H", "2i", 0.4672, 0.1735, 0.6252], ["O", "2i", 0.4671, 0.2851, 0.9583], ["N", "2i", 0.0075, 0.571, 0.8653], ["N", "2i", 0.2882, 0.5204, 0.9355], ["S", "2i", 0.0362, 0.2694, 0.8169]], "relaxed_in": "r²SCAN+rVV10", "starting_structure": "a measured one from the Crystallography Open Database"}, "ground_state": {"method": "r²SCAN+rVV10", "program": "dft", "energy_above_hull_meV_per_atom": 131, "band_gap_eV": 3.29, "magnetic_order": "none"}, "notes_on_the_results": {"notes": ["Spin–orbit coupling doesn't change the gap in r²SCAN on this structure, and so is taken not to change HSE06's.", "The remaining notes are on the crystal's structure and ground state.", "Its volume ends 8% smaller and its cell's a ends 6% shorter than in the measured structure from which it began. The calculation leaves out thermal and zero-point expansion."]}, "run_times": {"this_property": ["HSE06 single point with band energies (80 atoms, 12 k-points, bands at 6 k-points): 42 s on 32 vCPUs (Intel Xeon).", "r²SCAN single point, 2 runs (80 atoms): 7 s (18 k-points) and 24 s (72 k-points) on 16 vCPUs (AMD EPYC).", "r²SCAN single point with band energies, 2 runs (80 atoms, 18 k-points): 21 s (bands at 59 k-points) and 30 s (bands at 96 k-points) on 16 vCPUs (AMD EPYC).", "r²SCAN+SOC single point with band energies (80 atoms, 18 k-points, with a search for the band edges over many further k-points): 99 s on 16 vCPUs (Intel Xeon).", "Together these used 71 vCPU-minutes.", "Of these, the runs added for a study of the band edges with spin–orbit coupling (methods run: r²SCAN, r²SCAN+SOC) used 48 vCPU-minutes.", "A calculation may also rest on runs that weren't added for it."]}}